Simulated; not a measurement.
{"formula": "BaNbSbO6", "space_group": "P-31c", "property": "point defect", "of": {"defect": "La on Ba's site"}, "method": {"name": "r²SCAN supercell at one k-point, searched from several starting structures in PBEsol, relaxed in VASP, given its energies by single points in our DFT code, corrected for its size, and set against HSE06's band edges", "program": "VASP 6.6.1 for the supercells' structures, with our DFT code for their energies, our DFT code for the band edges and the permittivity, and pydefect 0.10.1 for the correction", "known_error": "Twenty donors' levels were 0.15 eV from measured ones on average, but the seven deeper than 0.1 eV were 0.4 off and the worst 1.4; formation energies were 0.5 eV off for Schottky and Frenkel pairs, nearly all in halides, and a like calculation of neutral oxygen vacancies was 0.8 eV off. All those tests but the oxygen vacancies' had VASP's energies for the supercells, and not our DFT code's. The cells weren't relaxed again in our DFT code, which would usually change the energies only slightly."}, "notes": ["Charges from +1 to −1 were calculated, in a supercell of 72 atoms whose images lie 10.7 Å apart. There, at one mean-value k-point, away from Γ, VASP relaxed ten defect structures with PBEsol, and then, with r²SCAN, the best at each charge that the defect held. A relaxation stops, often at its first step in the second functional, once it is predicted to gain under 4 meV more in the first or 8 meV in the second, and that gain is counted. One that runs out of steps may have up to 50 meV left. The size correction (after Kumagai and Oba) uses a static permittivity of 12.2 to 15.5 by axis.", "This La has its usual valence at a charge of +1, so at −1 the last electrons may be trapped on the host's atoms beside it. Only the nearest neighbours are listed, so longer bonds may be left out. In such a compound of Nb, HSE06's gap may be too wide as well as too narrow, and the levels' depths err with it. The edges' error also passes into the formation energies of charged states, and of those with a shallow or localised carrier.", "The remaining notes are on the crystal's structure and ground state.", "In a wide-gap oxide of Ti, V, Nb, Ta, Mo or W, the gap in r²SCAN is typically 0 to 15% below the measured edge of absorption, by our tests."], "caution": "Some of these results are doubtful; see the notes after them.", "values": {"host_band_gap_eV": 4.21, "stable_charges": null, "transition_levels": [{"charges": "+1/0", "above_valence_band_eV": null, "below_conduction_band_eV": null}], "formation_energy_with_fermi_level_at_valence_band_top_eV": {"+1": -2.63, "0": null}, "formation_energy_with_fermi_level_in_mid_gap_eV": -0.53, "growth_for_these_energies": {"favours_the_defect": "most", "chemical_potentials_from_elements_at_0_K_eV": {"La": -7.77, "Ba": -6.05}, "in_equilibrium_with": ["the phases into which the crystal would decompose, in its place", "solid BaNb₂O₆ from the Materials Project", "solid BaSb₂O₆ from the Materials Project", "solid LaNbO₄ from the Materials Project", "solid NbSbO₄ from the Materials Project"]}}, "structure": {"cell": {"a": 5.368, "c": 11.401}, "sites": [["Ba", "2b", 0, 0, 0], ["Nb", "2c", "1/3", "2/3", 0.25], ["Sb", "2d", "2/3", "1/3", 0.25], ["O", "12i", 0.0012, 0.393, 0.6523]], "relaxed_in": "r²SCAN", "starting_structure": "a calculated one from the Alexandria database"}, "ground_state": {"method": "r²SCAN", "program": "our DFT code", "energy_above_hull_meV_per_atom": 47, "magnetic_order": "none"}, "notes_on_the_results": {"notes": ["Aligned by the mean electrostatic potential, HSE06's valence-band top lies 0.77 eV below r²SCAN's, and its conduction-band bottom 0.35 eV above r²SCAN's, whose gap is 3.08 eV with the supercell's settings. These values leave out spin–orbit coupling, which hardly changes the ground state's gap. Unless it is said below, a deep level stays put while those edges move, so its depth changes by that edge's shift.", "The formation energies and levels are from single points in our DFT code with r²SCAN, at the same k-point, on the structures that VASP relaxed: the perfect cell's and the defect's at charges of +1 and −1. The elements' energies are our DFT code's too, as the chemical potentials are. The structures, the spins, the orbitals that decide which states count and the trapped electron's binding are VASP's. So are r²SCAN's own gap and band edges above.", "The level (+1/0) isn't settled: at a charge of 0, the search for a trapped electron found only one that has at most a quarter of its orbital on any one atom, and whose depth this method can't give. Such a carrier can still be a small polaron that one atom shares with its neighbours. By r²SCAN or r²SCAN+rVV10, with the self-interaction taken out, most that we examined had over two thirds of their orbital on seven atoms.", "At a charge of +1, it has 6 O at 2.57 Å, where Ba had 6 O at 2.73 Å. At a charge of −1, it has 6 O at 2.36 to 2.77 Å, where Ba had 6 O at 2.73 Å.", "These energies put the crystal 47 meV per atom above its competing phases of other formulas, so it is taken as level with them, which narrows the chemical potentials' range or fixes them.", "Where La has a partly filled d or f shell, its levels are less sure, since r²SCAN misplaces such a shell. At a charge of −1 the extra electrons spread widely from each of the search's usual starting structures that settled in PBEsol, whose conduction band lies too low. So three distorted starting structures were relaxed again at a k-point where that band lies 0.40 eV higher. The lowest structure that kept those electrons localised was relaxed in r²SCAN at the usual k-point, and kept them there too.", "These further numbers aren't settled. At a charge of 0 the search for a trapped electron found one that is bound by 0.52 eV, but only 21% of it lies on its leading atom. The distortion that traps the electron costs 0.70 eV, so that its light would peak at 2.99 eV.", "At a charge of −1, but for the move of the conduction-band bottom to HSE06's, electrons are bound hardly more deeply than in the perfect crystal, if at all, and may lie on the host. So that charge isn't counted. Whether a charge more negative than 0 is stable isn't known, since that turns on an energy that this method can't give.", "These numbers aren't settled, and are only for information. The charges that came out stable are +1 and −1. With the Fermi level at the valence-band top, the formation energy came out at 1.51 eV or less at a charge of 0 and 5.23 eV at −1. A bound isn't a run's energy, but that of the next charge with a weakly bound carrier added. Counted from the valence-band top, the runs put the level (+1/−1) at 3.93 eV.", "O₂ is taken as no richer than at 1000 K and 1 bar, and all else is at 0 K. With the Fermi level less than 2.63 eV above the valence-band top its energy is below zero, so it would form until it had pushed the Fermi level back."]}, "run_times": {"this_property": ["Our DFT code, r²SCAN single point (18 atoms, 48 k-points): 11 s on 4 vCPUs (AMD EPYC).", "Our DFT code, HSE06 single point (18 atoms, 32 k-points): 29 s on 16 vCPUs (AMD EPYC).", "Our DFT code, r²SCAN single point with band energies (18 atoms, 75 k-points, bands at 4 k-points): 9 s on 4 vCPUs (AMD EPYC).", "Our DFT code, r²SCAN DFPT Γ-point phonons, permittivity and Born charges with their ground state (18 atoms, 48 k-points, further k-points of its own for the field's response): 33 s on 16 vCPUs (AMD EPYC).", "pydefect, finite-size charge corrections, 18 runs: 2 to 3 s each on 4 vCPUs, summing to 47 s.", "Our DFT code, r²SCAN single point, 3 runs (72 atoms, 1 k-point): from 22 s to 39 s (charged cell) on 4 vCPUs (Intel Xeon), summing to 97 s.", "Its runs, timed or not, include those on the perfect crystal, and any on an element, but not those behind its hull of competing phases."]}}